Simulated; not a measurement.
{"formula": "MgInAlSe4", "space_group": "I-4", "property": "phonon spectrum", "method": {"name": "harmonic phonons by finite displacements in r²SCAN+rVV10", "program": "The DFT code for the forces and phonopy 4.13 for the interpolation, with our own scripts for the force constants and sums", "known_error": "In our tests of r²SCAN on insulators without moments, the highest optical frequency at Γ, without any longitudinal shift, was typically 1.3% from the measured one (91 crystals) and the entropy at 298 K 1.2% (62), with nine in ten within about 6 and 4%, but one soft polar mode was 30% too low."}, "notes": ["The force constants are from frozen waves at 4 distinct wavevectors, on a superlattice that is at least 11 Å across.", "The LO–TO splitting is from Born charges and ε∞ found by perturbation theory with r²SCAN.", "The optical frequencies at Γ are without the shift of the longitudinal modes.", "The sums over the modes are given whether or not the crystal survives to each temperature, and leave out anharmonicity and thermal expansion.", "An instability between the calculated wavevectors could be missed, as could a weak one to a uniform strain.", "The Debye temperature is that of a Debye spectrum with the same mean frequency, and can lie far from the usual one, which rests on the sound waves.", "The dispersion's lines are in the reciprocal axes of the conventional cell, and run from Γ up to the wave that doubles the primitive cell. A point with * is interpolated, which is least sure for the lowest branches, and can make a real mode imaginary. At ζ = 0 the longitudinal modes have their shift for that direction.", "Wavevectors q are in the reciprocal axes of the conventional cell.", "The remaining notes are on the crystal's structure and ground state.", "The gap in r²SCAN+rVV10 is typically 20 to 30% too narrow, by our tests."], "structure": {"cell": {"a": 5.88, "c": 10.892}, "sites": [["Mg", "2a", 0, 0, 0], ["In", "2b", 0, 0, 0.5], ["Al", "2c", 0, 0.5, 0.25], ["Se", "8g", 0.2483, 0.2485, 0.1409]], "relaxed_in": "r²SCAN+rVV10", "starting_structure": "a calculated one from the Alexandria database"}, "values": {"has_imaginary_modes": false, "highest_frequency_cm-1": 392, "optical_frequencies_at_gamma_cm-1": [72, 72, 85, 108, 108, 128, 128, 176, 204, 208, 208, 218, 272, 272, 289, 322, 370, 370], "highest_longitudinal_frequency_at_gamma_cm-1": 392, "frequencies_at_zone_boundary_cm-1": {"q = (1/2, 1/2, 0)": [40, 49, 58, 60, 73, 73, 92, 97, 131, 150, 180, 187, 206, 217, 220, 273, 280, 295, 328, 375, 387], "q = (1/2, 0, 1/2)": [40, 55, 64, 71, 79, 80, 97, 103, 126, 139, 162, 192, 210, 215, 220, 278, 280, 290, 322, 377, 388], "q = (0, 0, 1)": [56, 56, 62, 74, 74, 83, 86, 86, 110, 134, 177, 194, 208, 208, 225, 275, 275, 309, 343, 383, 383]}, "dispersion_cm-1": {"(ζ, 0, 0)": {"ζ = 0": [0, 0, 0, 72, 75, 85, 108, 109, 128, 128, 176, 204, 208, 214, 218, 272, 289, 290, 322, 370, 392], "ζ = 1/4*": [28, 35, 42, 69, 74, 83, 104, 106, 128, 130, 173, 198, 211, 215, 217, 274, 286, 289, 320, 372, 391], "ζ = 1/2*": [47, 53, 62, 64, 77, 82, 97, 103, 125, 138, 167, 189, 211, 216, 219, 277, 283, 287, 324, 377, 388], "ζ = 3/4*": [56, 57, 61, 72, 76, 81, 86, 95, 117, 140, 173, 185, 210, 214, 223, 276, 279, 299, 335, 380, 385], "ζ = 1": [56, 56, 62, 74, 74, 83, 86, 86, 110, 134, 177, 194, 208, 208, 225, 275, 275, 309, 343, 383, 383]}, "(ζ, ζ, 0)": {"ζ = 0": [0, 0, 0, 72, 75, 85, 108, 109, 128, 128, 176, 204, 208, 214, 218, 272, 289, 290, 322, 370, 392], "ζ = 1/8*": [19, 26, 33, 71, 75, 82, 105, 107, 129, 129, 175, 200, 210, 214, 219, 272, 288, 290, 321, 371, 391], "ζ = 1/4*": [34, 47, 57, 65, 75, 77, 94, 105, 130, 134, 174, 195, 210, 214, 219, 273, 287, 289, 321, 375, 387], "ζ = 3/8*": [42, 53, 60, 62, 72, 78, 85, 101, 131, 144, 178, 190, 208, 217, 218, 273, 283, 292, 325, 376, 386], "ζ = 1/2": [40, 49, 58, 60, 73, 73, 92, 97, 131, 150, 180, 187, 206, 217, 220, 273, 280, 295, 328, 375, 387]}, "(0, 0, ζ)": {"ζ = 0": [0, 0, 0, 72, 72, 87, 108, 108, 128, 129, 176, 204, 208, 208, 228, 272, 272, 307, 345, 370, 370], "ζ = 1/4*": [18, 18, 29, 72, 72, 84, 105, 105, 123, 132, 178, 200, 208, 208, 228, 272, 272, 308, 344, 371, 371], "ζ = 1/2*": [35, 35, 53, 74, 74, 77, 98, 98, 117, 134, 181, 194, 208, 208, 228, 273, 273, 308, 344, 376, 376], "ζ = 3/4*": [49, 49, 64, 74, 74, 77, 90, 90, 112, 135, 180, 192, 208, 208, 226, 275, 275, 309, 343, 381, 381], "ζ = 1": [56, 56, 62, 74, 74, 83, 86, 86, 110, 134, 177, 194, 208, 208, 225, 275, 275, 309, 343, 383, 383]}}, "density_of_states": {"bin_width_cm-1": 20, "percent_of_modes": [0, 2, 9, 13, 10, 3, 7, 2, 5, 5, 12, 2, 0, 7, 7, 1, 5, 0, 4, 5]}, "mean_frequency_cm-1": 180, "mean_frequency_by_element_cm-1": {"Mg": 247, "In": 126, "Al": 316, "Se": 143}, "debye_temperature_of_the_mean_frequency_K": 345, "widest_gap_cm-1": 44, "branch_groups": [{"branches": 15, "range_cm-1": [0, 228], "kinetic_energy_percent": {"Se": 73, "In": 20}}, {"branches": 3, "range_cm-1": [272, 309], "kinetic_energy_percent": {"Mg": 76, "Se": 22}}, {"branches": 1, "range_cm-1": [320, 345], "kinetic_energy_percent": {"Al": 78, "Se": 16}}, {"branches": 2, "range_cm-1": [370, 392], "kinetic_energy_percent": {"Al": 82, "Se": 15}}], "zero_point_energy_meV_per_atom": 33.5, "vibrational_free_energy_meV_per_atom": {"50 K": 33, "100 K": 28, "200 K": 7, "298 K": -24, "600 K": -162, "1000 K": -404}, "vibrational_entropy_J_per_K_mol_atoms": {"50 K": 5.2, "100 K": 13.2, "200 K": 26.0, "298 K": 34.8, "600 K": 51.5, "1000 K": 64.1}, "isochoric_heat_capacity_J_per_K_mol_atoms": {"50 K": 8.3, "100 K": 15.1, "200 K": 21.1, "298 K": 23.0, "600 K": 24.4, "1000 K": 24.8}, "isochoric_specific_heat_at_298_K_J_per_g_K": 0.334, "mean_on_site_force_constant_N_per_m": {"Mg": 97, "In": 147, "Al": 176, "Se": 125}, "rms_displacement_along_one_axis_at_298_K_Å": {"Mg": 0.125, "In": 0.115, "Al": 0.114, "Se": 0.117}, "rms_displacement_along_one_axis_at_0_K_Å": {"Mg": 0.061, "In": 0.042, "Al": 0.054, "Se": 0.046}, "rms_displacement_by_axis_at_298_K_Å": {"Mg": {"c": 0.135, "perpendicular to c": 0.12}, "In": {"c": 0.12, "perpendicular to c": 0.113}, "Al": {"c": 0.105, "perpendicular to c": 0.119}, "Se": {"c": 0.117, "perpendicular to c": 0.116}}}, "ground_state": {"method": "r²SCAN+rVV10", "program": "dft", "energy_above_hull_meV_per_atom": 4, "magnetic_order": "none"}, "notes_on_the_results": {"notes": ["The zone's boundary is listed only where a wave doubles the cell. The softest mode there has 60% of its kinetic energy on Se and 30% on In."]}, "run_times": {"this_property": ["r²SCAN+rVV10 single point, 13 runs (7 atoms, 128 k-points): 19 to 27 s each on 4 vCPUs (AMD EPYC), summing to 5.5 min.", "r²SCAN+rVV10 single point, 38 runs (14 atoms, 64 k-points): 12 to 22 s each on 16 vCPUs, summing to 10 min.", "r²SCAN DFPT permittivity and Born charges with their ground state (7 atoms, 75 k-points, further k-points of its own for the field's response): 21 s on 16 vCPUs (AMD EPYC).", "phonopy, phonon spectrum and thermal properties from given force constants (7 atoms): 2 s on 4 vCPUs (Intel Xeon).", "phonopy, phonon density of states from given force constants (7 atoms): 2 s on 4 vCPUs (Intel Xeon).", "phonopy, phonon dispersion from given force constants (7 atoms): 2 s on 4 vCPUs (Intel Xeon).", "Together these used 3.2 vCPU-hours."]}}